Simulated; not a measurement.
{"formula": "La2Co3", "space_group": "Cmce", "property": "plasma frequency and Fermi velocity", "method": {"name": "r²SCAN", "program": "The DFT code and BoltzTraP2 26.3.1", "known_error": "In our tests on 28 metals, its plasma frequencies missed the measured ones by 13% in the median and were mostly too high, most of all in the magnets Fe and FeSn, at 1.7 and 2.6 times the measured."}, "notes": ["BoltzTraP2 interpolated the bands from 4320 irreducible k-points. The sums over the Fermi surface are at 300 K, without spin–orbit coupling. The plasma frequency is Drude's, unscreened. All electrons are taken to have one mean free path λ, which isn't calculated. Correlations that make electrons heavier are left out.", "These are the figures of the magnetic order that is given, and can change much with that order.", "The remaining notes are on the crystal's structure and ground state.", "r²SCAN puts the magnetic metals Cr, Fe and Co too low in energy beside many of their compounds, so one that has been made can seem unstable, most of all where that element is among its competing phases.", "r²SCAN can give a metal moments that are too large, or that the real one lacks, and can choose the wrong order."], "structure": {"cell": {"a": 4.804, "b": 10.465, "c": 7.947}, "sites": [["La", "8f", 0, 0.1569, 0.4118], ["Co", "4a", 0, 0, 0], ["Co", "8e", 0.25, 0.4317, 0.25]], "relaxed_in": "r²SCAN", "starting_structure": "a measured one from the Crystallography Open Database"}, "values": {"plasma_frequency_eV": 2.2, "rms_fermi_velocity_1e5_m_per_s": 2.32, "resistivity_times_mean_free_path_1e-16_ohm_m2": 25.3, "lowest_plasma_frequency_eV": 1.3, "highest_plasma_frequency_eV": 2.61, "resistivity_times_mean_free_path_along_best_axis_1e-16_ohm_m2": 18.6, "resistivity_times_mean_free_path_along_worst_axis_1e-16_ohm_m2": 61.5}, "ground_state": {"method": "r²SCAN", "program": "dft", "energy_above_hull_meV_per_atom": 37, "magnetic_order": "antiferromagnetic"}, "notes_on_the_results": {"notes": ["The plasma frequency is 2.61 eV along a, 2.45 along c and 1.30 along b, with a root mean square of 2.20.", "The resistivity times λ is 18.6 × 10⁻¹⁶ Ω m² along a, 20.5 along c and 61.5 along b, with a harmonic mean of 25.3."]}, "run_times": {"this_property": ["r²SCAN single point with band energies, 37 runs (20 atoms, 240 k-points, spin-polarised): from 55 s (bands at 45 k-points) to 3.2 min (bands at 210 k-points) on 16 vCPUs (AMD EPYC), summing to 67 min.", "BoltzTraP2, band interpolation and Boltzmann transport, 5 runs (20 atoms, 24 bands): from 5 s (45 irreducible k-points) to 24 s (1,638 irreducible k-points) on 4 vCPUs (AMD EPYC), summing to 49 s.", "BoltzTraP2, band interpolation and Boltzmann transport (20 atoms, 24 bands, 4,320 irreducible k-points): 84 s on 32 vCPUs (AMD EPYC).", "Together these used 19 vCPU-hours."]}}